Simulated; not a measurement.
{"formula": "CaAl2Si2O8", "space_group": "P-3c1", "property": "infrared spectrum", "method": {"name": "r²SCAN, from the harmonic vibrations at Γ and the Born charges", "program": "dft", "known_error": "In our tests of r²SCAN on 200 measured infrared and Raman lines of 41 crystals, half of the frequencies were within 1.6% and nine in ten within 7%, soft ones worst, but no intensity was compared with a measurement."}, "notes": ["By symmetry, the optical modes are 6A1g + 12Eg, seen in Raman spectra alone; 6A2u + 13Eu, seen in infrared spectra alone; and 7A1u + 6A2g, seen in neither.", "Only a few kinds of bond are examined in naming a mode's motion, so it may also stretch others.", "The lines are at their harmonic, transverse frequencies. Stability away from Γ wasn't calculated. Intensities are areas, averaged over directions and for a mole of the formula as it's written. A relative one has the largest as 100, and is null where symmetry forbids the line. Brackets give the direction of the field that is absorbed. Only the main shares of the kinetic energy are given.", "The remaining notes are on the crystal's structure and ground state.", "The gap in r²SCAN is typically 20 to 30% too narrow, by our tests."], "values": {"infrared_active_lines": 19, "strongest_line_cm-1": 895, "its_intensity_km_per_mol": 2917, "total_intensity_km_per_mol": 8871, "highest_polar_longitudinal_frequency_cm-1": 1275, "lines": [{"frequency_cm-1": 79, "symmetry": "Eu (⊥ c)", "relative_intensity": 0, "raman_active": false, "kinetic_energy": "O 43%, Al 20%, Ca 19%"}, {"frequency_cm-1": 79, "symmetry": "Eg", "relative_intensity": null, "raman_active": true, "kinetic_energy": "O 56%, Si 23%, Al 22%"}, {"frequency_cm-1": 124, "symmetry": "Eg", "relative_intensity": null, "raman_active": true, "kinetic_energy": "O 53%, Al 25%, Si 22%"}, {"frequency_cm-1": 134, "symmetry": "A2g", "relative_intensity": null, "raman_active": false, "kinetic_energy": "O 51%, Al 25%, Si 25%"}, {"frequency_cm-1": 146, "symmetry": "Eu (⊥ c)", "relative_intensity": 0, "raman_active": false, "kinetic_energy": "O 92%"}, {"frequency_cm-1": 178, "symmetry": "Eg", "relative_intensity": null, "raman_active": true, "kinetic_energy": "O 95%"}, {"frequency_cm-1": 183, "symmetry": "Eu (⊥ c)", "relative_intensity": 7, "raman_active": false, "kinetic_energy": "Ca 73%, O 23%"}, {"frequency_cm-1": 192, "symmetry": "Eu (⊥ c)", "relative_intensity": 10, "raman_active": false, "kinetic_energy": "Ca 77%, O 18%"}, {"frequency_cm-1": 221, "symmetry": "A1u", "relative_intensity": null, "raman_active": false, "kinetic_energy": "Ca 64%, O 25%"}, {"frequency_cm-1": 233, "symmetry": "A2u (∥ c)", "relative_intensity": 10, "raman_active": false, "kinetic_energy": "Ca 72%, O 26%"}, {"frequency_cm-1": 251, "symmetry": "Eg", "relative_intensity": null, "raman_active": true, "kinetic_energy": "O 91%"}, {"frequency_cm-1": 252, "symmetry": "Eu (⊥ c)", "relative_intensity": 0, "raman_active": false, "kinetic_energy": "O 83%"}, {"frequency_cm-1": 255, "symmetry": "A1g", "relative_intensity": null, "raman_active": true, "kinetic_energy": "O 40%, Si 34%, Al 26%"}, {"frequency_cm-1": 272, "symmetry": "A1u", "relative_intensity": null, "raman_active": false, "kinetic_energy": "O 47%, Ca 26%"}, {"frequency_cm-1": 313, "symmetry": "A2u (∥ c)", "relative_intensity": 0, "raman_active": false, "kinetic_energy": "O 76%"}, {"frequency_cm-1": 320, "symmetry": "A1u", "relative_intensity": null, "raman_active": false, "kinetic_energy": "O 58%, Al 28%"}, {"frequency_cm-1": 331, "symmetry": "A1g", "relative_intensity": null, "raman_active": true, "kinetic_energy": "O 81%, Al 16%"}, {"frequency_cm-1": 337, "symmetry": "A2g", "relative_intensity": null, "raman_active": false, "kinetic_energy": "O 96%"}, {"frequency_cm-1": 345, "symmetry": "Eu (⊥ c)", "relative_intensity": 0, "raman_active": false, "kinetic_energy": "O 80%"}, {"frequency_cm-1": 364, "symmetry": "Eg", "relative_intensity": null, "raman_active": true, "kinetic_energy": "O 85%"}, {"frequency_cm-1": 388, "symmetry": "Eu (⊥ c)", "relative_intensity": 15, "raman_active": false, "kinetic_energy": "O 81%, Al 16%"}, {"frequency_cm-1": 400, "symmetry": "Eg", "relative_intensity": null, "raman_active": true, "kinetic_energy": "O 84%"}, {"frequency_cm-1": 441, "symmetry": "A1g", "relative_intensity": null, "raman_active": true, "kinetic_energy": "O 72%, Al 17%"}, {"frequency_cm-1": 448, "symmetry": "A1u", "relative_intensity": null, "raman_active": false, "kinetic_energy": "O 62%, Al 18%"}, {"frequency_cm-1": 484, "symmetry": "Eu (⊥ c)", "relative_intensity": 0, "raman_active": false, "kinetic_energy": "O 53%, Si 24%, Al 23%"}, {"frequency_cm-1": 485, "symmetry": "Eg", "relative_intensity": null, "raman_active": true, "kinetic_energy": "O 55%, Si 24%, Al 21%"}, {"frequency_cm-1": 500, "symmetry": "Eu (⊥ c)", "relative_intensity": 14, "raman_active": false, "kinetic_energy": "O 61%, Si 20%, Al 19%"}, {"frequency_cm-1": 501, "symmetry": "Eg", "relative_intensity": null, "raman_active": true, "kinetic_energy": "O 62%, Si 20%, Al 18%"}, {"frequency_cm-1": 570, "symmetry": "A2u (∥ c)", "relative_intensity": 20, "raman_active": false, "kinetic_energy": "Al 61%, O 32%"}, {"frequency_cm-1": 576, "symmetry": "A2g", "relative_intensity": null, "raman_active": false, "kinetic_energy": "Al 49%, Si 36%, O 16%"}, {"frequency_cm-1": 615, "symmetry": "A2u (∥ c)", "relative_intensity": 18, "raman_active": false, "kinetic_energy": "O 56%, Si 43%"}, {"frequency_cm-1": 679, "symmetry": "Eu (⊥ c)", "relative_intensity": 23, "raman_active": false, "kinetic_energy": "O 46%, Al 37%, Si 17%"}, {"frequency_cm-1": 679, "symmetry": "Eu (⊥ c)", "relative_intensity": 15, "raman_active": false, "kinetic_energy": "O 46%, Al 37%, Si 17%"}, {"frequency_cm-1": 682, "symmetry": "A2g", "relative_intensity": null, "raman_active": false, "kinetic_energy": "O 81%"}, {"frequency_cm-1": 685, "symmetry": "Eg", "relative_intensity": null, "raman_active": true, "kinetic_energy": "O 46%, Al 38%, Si 16%"}, {"frequency_cm-1": 686, "symmetry": "Eg", "relative_intensity": null, "raman_active": true, "kinetic_energy": "O 46%, Al 38%, Si 16%"}, {"frequency_cm-1": 801, "symmetry": "A1g", "relative_intensity": null, "raman_active": true, "kinetic_energy": "O 47%, Al 37%, Si 16%"}, {"frequency_cm-1": 804, "symmetry": "A1u", "relative_intensity": null, "raman_active": false, "kinetic_energy": "O 47%, Al 36%, Si 16%"}, {"frequency_cm-1": 895, "symmetry": "Eu (⊥ c)", "relative_intensity": 11, "raman_active": false, "kinetic_energy": "O 65%, Si 34%", "motion": "stretches Si–O"}, {"frequency_cm-1": 895, "symmetry": "Eu (⊥ c)", "relative_intensity": 100, "raman_active": false, "kinetic_energy": "O 65%, Si 34%", "motion": "stretches Si–O"}, {"frequency_cm-1": 898, "symmetry": "Eg", "relative_intensity": null, "raman_active": true, "kinetic_energy": "O 64%, Si 35%", "motion": "stretches Si–O"}, {"frequency_cm-1": 898, "symmetry": "Eg", "relative_intensity": null, "raman_active": true, "kinetic_energy": "O 64%, Si 35%", "motion": "stretches Si–O"}, {"frequency_cm-1": 911, "symmetry": "A1g", "relative_intensity": null, "raman_active": true, "kinetic_energy": "O 83%", "motion": "stretches Si–O"}, {"frequency_cm-1": 915, "symmetry": "A1u", "relative_intensity": null, "raman_active": false, "kinetic_energy": "O 84%", "motion": "stretches Si–O"}, {"frequency_cm-1": 921, "symmetry": "A2g", "relative_intensity": null, "raman_active": false, "kinetic_energy": "O 86%", "motion": "stretches Si–O"}, {"frequency_cm-1": 922, "symmetry": "A2u (∥ c)", "relative_intensity": 1, "raman_active": false, "kinetic_energy": "O 86%", "motion": "stretches Si–O"}, {"frequency_cm-1": 1131, "symmetry": "A1g", "relative_intensity": null, "raman_active": true, "kinetic_energy": "O 76%, Si 21%", "motion": "stretches Si–O"}, {"frequency_cm-1": 1132, "symmetry": "A1u", "relative_intensity": null, "raman_active": false, "kinetic_energy": "O 76%, Si 21%", "motion": "stretches Si–O"}, {"frequency_cm-1": 1181, "symmetry": "A2u (∥ c)", "relative_intensity": 57, "raman_active": false, "kinetic_energy": "O 77%, Si 17%", "motion": "stretches Si–O"}, {"frequency_cm-1": 1275, "symmetry": "A2g", "relative_intensity": null, "raman_active": false, "kinetic_energy": "O 71%, Si 21%", "motion": "stretches Si–O"}]}, "structure": {"cell": {"a": 5.111, "c": 14.725}, "sites": [["Ca", "2b", 0, 0, 0], ["Al", "4d", "1/3", "2/3", 0.1409], ["Si", "4d", "1/3", "2/3", 0.3641], ["O", "4d", "1/3", "2/3", 0.2565], ["O", "12g", 0.0135, 0.3908, 0.4034]], "relaxed_in": "r²SCAN", "starting_structure": "a calculated one from the Materials Project"}, "ground_state": {"method": "r²SCAN", "program": "dft", "energy_above_hull_meV_per_atom": 1, "magnetic_order": "none"}, "notes_on_the_results": {"notes": ["The Born charges, as means over directions and each element's atoms, are 2.46 for Ca, 2.68 for Al, 3.07 for Si and −1.75 for O. A line's dipole needn't follow from the mean Born charges, since their principal values run from −2.74 to −1.17 for O."]}, "run_times": {"this_property": ["r²SCAN DFPT Γ-point phonons, permittivity and Born charges with their ground state (26 atoms, 36 k-points, further k-points of its own for the field's response): 58 s on 16 vCPUs (Intel Xeon)."]}}